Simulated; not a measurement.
{"formula": "C16H14AuI3N2S4", "space_group": "P2_1/m", "property": "relaxed structure and formation energy", "method": {"name": "r²SCAN+rVV10", "program": "dft", "known_error": "On molecular and organic crystals with hydrogen in our tests, none with a Hubbard U, it put 14 formation energies 0.1 eV per atom below their measured enthalpies, and made volumes 5% too small, on average. Its competing phases and elements may have used any of our builds. Put on one zero, their energies agreed within 0.13 meV per atom in nine of ten, but about one magnetic run in fifty ended in another state."}, "notes": ["The values with spin–orbit coupling rest on a further run, with no atom moved. All the others leave it out.", "The hull is built from a list of measured and predicted phases of these elements, in the same method. Most of those were relaxed by a learned potential and then loosely by DFT, which in a few left the potential's cell as it was.", "In our tests the cohesive energies of 22 transition metals missed by 0.4 eV per atom on average, and a compound carries its elements' errors in proportion.", "The formation energy leaves out zero-point energy, which matters with so much hydrogen.", "The cohesive energy is relative to free atoms, and not to free molecules.", "An organic compound can lie far above the hull and still keep, since its bonds change only over high barriers.", "The groups are judged by their atoms' distances, and leave out bonds to metals.", "A label such as H1 counts that element's sites, in the structure's order.", "Our list of phases has no other structure of this formula, so none was compared.", "With spin–orbit coupling a gap in r²SCAN+rVV10 is usually too narrow, so it needn't be nearer the real one than the gap without."], "caution": "Some of these results are doubtful; see the notes after them.", "values": {"formation_energy_eV_per_atom": -0.024, "energy_above_hull_meV_per_atom": 180, "cohesive_energy_eV_per_atom": 4.68, "band_gap_eV": 1.77, "gap_is_direct": false, "least_direct_gap_eV": 1.95, "density_g_per_cm3": 2.84, "volume_Å3_per_atom": 13.74, "magnetic_order": "none", "formation_energy_with_spin_orbit_eV_per_atom": -0.022, "band_gap_with_spin_orbit_eV": 1.64, "least_direct_gap_with_spin_orbit_eV": 1.76, "covalent_groups_of_non_metals_per_formula_unit": {"C8H7NS2": 2, "I3": 1}, "dimensions_of_bonding": 0, "is_polar": false, "nearest_neighbours_Å": {"H–C": 1.08, "N–C": 1.35, "C–C": 1.39, "C–S": 1.69, "Au–S": 2.31, "H–I": 2.85, "I–I": 2.91}, "neighbours": {"N": "3 C (1 at 1.35, 1 at 1.39 and 1 at 1.46 Å)", "H1, H2, H3, H4, H5, H6 and H7": "1 C at 1.08 to 1.09 Å", "Au": "2 S at 2.31 Å (176° apart) and 2 I at 3.34 and 3.48 Å [AuS₂I₂, with angles of 88, 89, 112 and 176°; 2 more S at 3.33 Å]", "C1": "3 H at 1.09 Å and 1 N at 1.46 Å", "C2": "1 N at 1.35 Å and 2 S at 1.69 and 1.71 Å", "C3": "2 C at 1.39 and 1.40 Å and 1 N at 1.39 Å", "C4, C6, C7 and C8": "1 H at 1.08 to 1.09 Å and 2 C at 1.39 to 1.40 Å (C–C–C 118 to 121°)", "C5": "2 C at 1.39 and 1.40 Å (122° apart) and 1 S at 1.73 Å", "S1": "1 C at 1.69 Å and 1 Au at 2.31 Å (C–S–Au 105°)", "S2": "2 C at 1.71 and 1.73 Å (91° apart)", "I1": "2 I at 2.91 and 2.97 Å (180° apart) and 1 Au at 3.48 Å", "I2": "1 I at 2.91 Å and 1 Au at 3.34 Å (I–I–Au 142°)", "I3": "2 H at 2.85 Å (bonded to other atoms) and 1 I at 2.97 Å"}, "shortest_distances_of_other_pairs_Å": {"Au–C": 3.19}, "lowest_mixture_of_other_formulas": [{"formula": "C", "share_of_atoms": 0.362}, {"formula": "NH4I", "space_group": "P4/nmm", "share_of_atoms": 0.225, "formation_energy_eV_per_atom": -0.499, "structure_is_from": "the Materials Project"}, {"formula": "CH4", "space_group": "I-43m", "share_of_atoms": 0.188, "formation_energy_eV_per_atom": -0.258, "structure_is_from": "the Materials Project"}, {"formula": "NH4I3", "space_group": "Pnma", "share_of_atoms": 0.1, "formation_energy_eV_per_atom": -0.387, "structure_is_from": "the Materials Project"}, {"formula": "S", "share_of_atoms": 0.075}, {"formula": "AuS", "space_group": "C2/m", "share_of_atoms": 0.05, "formation_energy_eV_per_atom": -0.089, "structure_is_from": "our own calculations"}], "energy_above_that_mixture_meV_per_atom": 180}, "structure": {"cell": {"a": 7.079, "b": 18.299, "c": 8.866, "beta": 106.84}, "sites": [["N", "4f", 0.1354, 0.0272, 0.3607], ["H", "4f", 0.0682, 0.5838, 0.3258], ["H", "4f", 0.0956, 0.537, 0.1583], ["H", "4f", 0.1196, 0.0231, 0.7807], ["H", "4f", 0.2675, 0.5989, 0.5449], ["H", "4f", 0.3806, 0.5275, 0.0668], ["H", "4f", 0.4922, 0.5919, 0.8128], ["H", "4f", 0.4793, 0.6426, 0.2166], ["Au", "2e", 0.9693, 0.25, 0.1417], ["C", "4f", 0.0389, 0.533, 0.2599], ["C", "4f", 0.11, 0.0972, 0.3116], ["C", "4f", 0.2637, 0.0187, 0.5122], ["C", "4f", 0.32, 0.546, 0.5951], ["C", "4f", 0.3367, 0.086, 0.5805], ["C", "4f", 0.4485, 0.5417, 0.7466], ["C", "4f", 0.4658, 0.0903, 0.7317], ["C", "4f", 0.4798, 0.5255, 0.1857], ["S", "4f", 0.0349, 0.6236, 0.8675], ["S", "4f", 0.2423, 0.1571, 0.4514], ["I", "2e", 0.1158, 0.25, 0.7997], ["I", "2e", 0.4782, 0.25, 0.0606], ["I", "2e", 0.7458, 0.25, 0.5348]], "relaxed_in": "r²SCAN+rVV10", "before_relaxation": {"source": "a measured one from the Crystallography Open Database", "space_group": "P2_1/m", "cell": {"a": 7.315, "b": 18.345, "c": 9.067, "beta": 109.02}, "sites": [["N", "4f", 0.1344, 0.0277, 0.3541], ["H", "4f", 0.0732, 0.5782, 0.3127], ["H", "4f", 0.0836, 0.5357, 0.1655], ["H", "4f", 0.0973, 0.0269, 0.7794], ["H", "4f", 0.2669, 0.5907, 0.5469], ["H", "4f", 0.398, 0.5241, 0.0891], ["H", "4f", 0.4808, 0.5858, 0.7962], ["H", "4f", 0.4899, 0.6331, 0.2267], ["Au", "2e", 0.9721, 0.25, 0.1366], ["C", "4f", 0.0404, 0.5335, 0.2547], ["C", "4f", 0.109, 0.0975, 0.3071], ["C", "4f", 0.2615, 0.0186, 0.5061], ["C", "4f", 0.3161, 0.5462, 0.5911], ["C", "4f", 0.3355, 0.0848, 0.5766], ["C", "4f", 0.4428, 0.5428, 0.74], ["C", "4f", 0.4625, 0.0886, 0.7277], ["C", "4f", 0.4837, 0.5234, 0.1907], ["S", "4f", 0.0371, 0.6243, 0.8717], ["S", "4f", 0.241, 0.1564, 0.4481], ["I", "2e", 0.1114, 0.25, 0.8033], ["I", "2e", 0.4668, 0.25, 0.0534], ["I", "2e", 0.7452, 0.25, 0.5419]]}}, "measured": ["Measured at an unlisted temperature: a = 7.315 Å, b = 18.345 Å, c = 9.067 Å and β = 109.02° (Isaia et al., Dalton transactions, 2013; COD 7022151). The relaxed volume is 4.4% smaller. In the measured cell, the relaxed fractional coordinates put every atom but H within 0.09 Å of its measured place, and every H within 0.21 Å. A measured place of H is often rough, above all where it was found with X-rays, which hardly see H and put it too near the atom that it is bonded to. One I atom's nearest I in the measured crystal lies at 2.84 Å, and in the relaxed one those two lie 2.91 Å apart. Either the calculation or the measurement may be at fault, since published coordinates are often much less sure than the cell."], "notes_on_the_results": {"notes": ["DFT reaches this structure both by itself and after a learned potential has taken the relaxation's first steps. No distortion of lower symmetry was looked for, except any that an order of spins or orbitals brings, so the crystal may be unstable against one.", "The strongest bonds, judged by their lengths, form separate AuC₁₆N₂H₁₄S₄I₃ groups, and the shortest contact between those is H–H at 2.39 Å. Between atoms other than H it is C–C at 3.33 Å.", "The formation energy is relative to N₂ molecules, H₂ molecules, fcc Au, graphite, orthorhombic S₈ and solid I₂.", "No moments survive from a start with parallel spins.", "The band gap is indirect, from the zone-boundary point k = (0.5, 0, −0.5) to the zone-boundary point k = (0.5, 0, 0). The least direct gap lies at the zone-boundary point k = (0.5, 0, 0). Here k is in the reciprocal axes of the conventional cell.", "Its band edges weren't searched for again with spin–orbit coupling, so its gap with that may be too wide.", "In our tests on crystals of molecules, so narrow a gap in r²SCAN+rVV10 was typically 25 to 40% narrower than HSE06's."]}, "run_times": {"relaxation_and_ground_state": ["The learned potential PET-MAD, first guess at the structure, which DFT may not use (80 atoms): 60 s on 4 vCPUs (AMD EPYC).", "r²SCAN+rVV10 single point, 3 runs (80 atoms): from 13 s (6 k-points) to 36 s (10 k-points, spin-polarised) on 16 vCPUs (Intel Xeon), summing to 79 s.", "r²SCAN+rVV10 relaxation, 5 runs (80 atoms): from 20 s (10 k-points, 2 steps) to 1.8 min (10 k-points, 13 steps) on 16 vCPUs (Intel Xeon), summing to 6.1 min.", "r²SCAN+rVV10 single point with band energies, 2 runs (80 atoms, 10 k-points): 50 s (bands at 43 k-points) and 73 s (bands at 37 k-points) on 16 vCPUs (Intel Xeon).", "r²SCAN+rVV10+SOC single point with band energies (80 atoms, 6 k-points, bands at 12 k-points): 1.7 min on 16 vCPUs (Intel Xeon).", "Together these used 3.0 vCPU-hours."]}}